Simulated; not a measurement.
{"formula": "SrBi2Nb2O9", "space_group": "Cmc2_1", "property": "the gap in a hybrid whose exact exchange follows the crystal's screening at every distance", "method": {"name": "a range-separated dielectric-dependent hybrid, starting from the crystal as relaxed in r²SCAN", "program": "dft", "run_in": "DD-RSH-CAM with spin–orbit coupling", "in_general": "DD-RSH-CAM (Chen et al., 2018, Phys. Rev. Materials 2, 073803) has full exact exchange at short range, and at long range a share 1/ε∞, by r²SCAN. Elements beyond Ni bring spin–orbit coupling, except beside some lanthanides. Zero-point motion is omitted. On 37 semiconductors without O or Cu, at measured cells, its mean error was 0.16 eV, and plain HSE06's 0.22. Many oxides' gaps are 0.5 to 1 eV too wide. The DFT code gives the permittivity, the screening and the levels. Our own scripts fit the range, and find the band edges, taking levels between the k-mesh's points from a like hybrid of shorter range.", "caveats": ["Where a band edge is made of d levels whose shell isn't full, DD-RSH-CAM's gap can be far too wide: by 1 to 3 eV in the monoxides from MnO to NiO (Liu et al., 2020, J. Phys.: Condens. Matter 32, 015502). In our tests it is 0.7 eV too wide in TiO₂, whose shell is empty, and in LiCoO₂, whose cobalt has no moment, it is 6.5 eV where HSE06 gives 4.2."]}, "notes": ["The DFT code calculated the crystal as relaxed in r²SCAN, with no atom moved, and made its orbitals self-consistent in the dielectric-dependent hybrid DD-RSH-CAM. Here its share of exact exchange falls from 100% at short range to 18.4% at long range, and the rest is PBE's. The share is half way down when two electrons are 0.35 Å apart.", "Where a band edge is made of d levels whose shell isn't full, DD-RSH-CAM's gap can be far too wide: by 1 to 3 eV in the monoxides from MnO to NiO (Liu et al., 2020, J. Phys.: Condens. Matter 32, 015502). In our tests it is 0.7 eV too wide in TiO₂, whose shell is empty, and in LiCoO₂, whose cobalt has no moment, it is 6.5 eV where HSE06 gives 4.2."], "structure": {"cell": {"a": 24.981, "b": 5.573, "c": 5.591}, "sites": [["Sr", "4a", 0, 0.25, 0], ["Bi", "8b", 0.1998, 0.2188, 0.078], ["Nb", "8b", 0.0835, 0.2504, 0.4966], ["O", "4a", 0, 0.297, 0.4636], ["O", "8b", 0.0675, 0.0188, 0.7378], ["O", "8b", 0.0847, 0.4754, 0.1987], ["O", "8b", 0.1567, 0.1833, 0.4613], ["O", "8b", 0.2501, 0.479, 0.2829]], "relaxed_in": "r²SCAN", "starting_structure": "a calculated one from the Materials Project"}, "values": {"band_gap_by_DD-RSH-CAM_in_eV": 4.35, "excess_of_the_least_direct_gap_over_the_band_gap_by_DD-RSH-CAM_in_eV": 0.05, "electronic_permittivity_by_r²SCAN": 5.43, "inverse_range_of_the_screening_in_Å⁻¹": 1.36}, "notes_on_the_results": {"notes": ["The share at long range is the inverse of the electronic permittivity, which by perturbation theory in r²SCAN is 5.43, the mean of the principal values 5.39, 5.41 and 5.51.", "The inverse range, μ = 1.36 Å⁻¹, is fitted to the screening, as calculated at 1626 wavevectors in the random-phase approximation on r²SCAN's bands.", "Band gap in DD-RSH-CAM, with spin–orbit coupling: 4.35 eV, indirect, from a point near k = (0, 0.4, 0.33) to Γ. The least direct gap is 4.41 eV, at the zone-boundary point k = (1, 0, 0). Without the coupling the band gap is 4.34 eV. The change that the coupling makes was found on a coarser k-mesh. Here k is in the reciprocal axes of the conventional cell."]}, "run_times": {"this_calculation": ["r²SCAN DFPT permittivity and Born charges with their ground state (28 atoms, 48 k-points, further k-points of its own for the field's response): 33 s on 16 vCPUs (AMD EPYC).", "RPA@r²SCAN dielectric matrix at one q-point with its ground state (28 atoms, 4 k-points, 1,623 empty bands, 150 eV screening cutoff): 99 s on 16 vCPUs (AMD EPYC).", "DD-RSH-CAM single point, 2 runs (28 atoms): 79 s (15 k-points) and 2.2 min (36 k-points) on 16 vCPUs.", "DD-RSH-CAM's screened stand-in single point with band energies, 3 runs (28 atoms): from 3.0 min (15 k-points, bands at 5 k-points) to 5.9 min (36 k-points, bands at 1 k-point) on 16 vCPUs, summing to 14 min.", "r²SCAN+SOC single point with band energies (28 atoms, 20 k-points, with a search for the band edges over many further k-points): 32 s on 16 vCPUs (AMD EPYC).", "DD-RSH-CAM+SOC single point (28 atoms, 15 k-points): 8.2 min on 32 vCPUs (Intel Xeon).", "DD-RSH-CAM's screened stand-in+SOC single point with band energies (28 atoms, 15 k-points, bands at 2 k-points): 12 min on 8 vCPUs (AMD EPYC).", "Together these used 11 vCPU-hours."]}}